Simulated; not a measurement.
{"formula": "LaAg", "space_group": "Pm-3m", "property": "relaxed structure and ground state", "method": {"name": "optB86b-vdW", "program": "VASP 6.6.1", "in_general": "The crystal is relaxed with density functional theory in VASP, a plane-wave PAW code, using optB86b-vdW, a nonlocal van der Waals functional, with spin. DFT starts from a learned potential's guess (PET-MAD or PET-OMat) where that lies near the starting structure, and from the starting structure too where the guess goes far. A few collinear magnetic orders are tried wherever a moment survives, and the relaxation keeps the starting symmetry unless such an order lowers it. All this is at 0 K, for perfectly ordered crystals, without zero-point energy, spin–orbit coupling or a Hubbard U. VASP gives the energies, forces and stresses, and our own optimiser moves the atoms and the cell, with the stress corrected for the finite cutoff."}, "values": {"volume_Å3_per_atom": 27.02, "density_g_per_cm3": 7.58, "formation_energy_eV_per_atom": -0.263, "band_gap_eV": 0.0, "magnetic_order": "none"}, "structure": {"cell": {"a": 3.781}, "sites": [["La", "1a", 0, 0, 0], ["Ag", "1b", 0.5, 0.5, 0.5]], "relaxed_in": "optB86b-vdW", "starting_structure": "a calculated one from the Materials Project", "before_relaxation": {"space_group": "Pm-3m", "cell": {"a": 3.811}, "sites": [["La", "1a", 0, 0, 0], ["Ag", "1b", 0.5, 0.5, 0.5]]}}, "notes_on_the_results": {"notes": ["Relaxed LaAg: space group Pm-3m, 2 atoms in the primitive cell, 27.02 Å³ per atom, 7.58 g/cm³", "Neighbours: La has 8 Ag at 3.27 Å and 6 La at 3.78 Å. Ag has 8 La at 3.27 Å and 6 Ag at 3.78 Å.", "Formation energy: −0.263 eV per atom, from double hcp La (space group P6_3/mmc) and fcc Ag (space group Fm-3m).", "Magnetism: no moments. No lower state came from starting with parallel spins.", "Band gap (optB86b-vdW): none, so it is a metal. The density of states at the Fermi level, averaged over about 0.1 eV, is 1.00 per eV per atom."]}, "run_times": {"this_calculation": ["The learned potential PET-MAD, first guess at the structure, which DFT may not use (2 atoms): 10 s on 4 vCPUs (AMD EPYC).", "VASP, optB86b-vdW single point, 3 runs (2 atoms, light settings): from 15 s (686 k-points) to 33 s (686 k-points, spin-polarised) on 16 vCPUs (AMD EPYC), summing to 69 s.", "The learned potential PET-OMat, finite-difference Hessian to precondition DFT's relaxation, 2 runs (2 atoms): 10 to 12 s each on 4 vCPUs.", "VASP, optB86b-vdW relaxation, 2 runs (2 atoms, 3 steps): 67 s (2,048 k-points) and 78 s (864 k-points) on 16 vCPUs (AMD EPYC).", "VASP, optB86b-vdW single point with band energies (2 atoms, 864 k-points, bands at 85 k-points): 30 s on 16 vCPUs (AMD EPYC).", "Together these used 67 vCPU-minutes."]}}